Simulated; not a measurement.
{"formula": "Cd2TeSe", "space_group": "I-42d", "property": "point defect", "of": {"defect": "Se on Cd's site"}, "method": {"name": "r²SCAN+rVV10 supercell at one k-point, searched from several starting structures in PBEsol, corrected for its size, and set against HSE06's band edges", "program": "VASP 6.6.1, with our DFT code for the band edges and the permittivity, and pydefect 0.10.1 for the correction", "known_error": "This sort of defect wasn't checked systematically, but donors' levels deeper than 0.1 eV were 0.4 eV from measured ones on average, and anion vacancies' 0.6 eV; formation energies were 0.5 eV off for Schottky and Frenkel pairs, nearly all in halides, and a like calculation of neutral oxygen vacancies was 0.8 eV off."}, "notes": ["Charges from +4 to −2 were calculated, in a supercell of 48 atoms whose images lie 11.8 Å apart. There, at one mean-value k-point, away from Γ, VASP relaxed 29 defect structures with PBEsol, and then, with r²SCAN+rVV10, the best at each charge that the defect held. A relaxation stops, often at its first step in the second functional, once it is predicted to gain under 4 meV more in the first or 8 meV in the second, and that gain is counted. One that runs out of steps may have up to 50 meV left. The size correction (after Kumagai and Oba) uses a static permittivity of 10.3.", "The remaining notes are on the crystal's structure and ground state.", "Without spin–orbit coupling, a narrow gap in r²SCAN+rVV10 of a compound of Sb, Te, Hg or Tl can be too wide as well as too narrow.", "With spin–orbit coupling a gap in r²SCAN+rVV10 is usually too narrow, so it needn't be nearer the real one than the gap without."], "caution": "Some of these results are doubtful; see the notes after them.", "structure": {"cell": {"a": 6.308, "c": 12.609}, "sites": [["Cd", "8d", 0.2721, 0.25, 0.125], ["Te", "4a", 0, 0, 0], ["Se", "4b", 0, 0, 0.5]], "relaxed_in": "r²SCAN+rVV10", "starting_structure": "a calculated one from the Alexandria database"}, "values": {"host_band_gap_eV": 1.47, "stable_charges": [2, 1, 0, -2], "further_charges_may_be_stable": true, "transition_levels": [{"charges": "+2/+1", "above_valence_band_eV": 0.05, "below_conduction_band_eV": 1.42}, {"charges": "+1/0", "above_valence_band_eV": 0.24, "below_conduction_band_eV": 1.23}, {"charges": "0/-2", "above_valence_band_eV": 1.32, "below_conduction_band_eV": 0.14}], "formation_energy_with_fermi_level_at_valence_band_top_eV": {"+2": 1.66, "+1": 1.71, "0": 1.94, "-1": 3.29, "-2": 4.59}, "formation_energy_with_fermi_level_in_mid_gap_eV": 1.94, "growth_for_these_energies": {"favours_the_defect": "most", "chemical_potentials_from_elements_at_0_K_eV": {"Se": -0.42, "Cd": -1.03}, "in_equilibrium_with": ["the phases into which the crystal would decompose, in its place", "elemental Te", "solid CdSe from the Materials Project"]}, "opposite_growth": {"chemical_potentials_from_elements_at_0_K_eV": {"Se": -1.45, "Cd": 0.0}, "in_equilibrium_with": ["the phases into which the crystal would decompose, in its place", "elemental Cd", "solid CdTe from the Materials Project"], "adds_to_formation_energy_eV": 2.07}, "unpaired_electrons": {"+2": 0, "+1": 1, "0": 0, "-2": 0}, "capture_of_a_carrier": {"charge_before": 1, "captures": "electron", "zero_phonon_line_eV": 1.23, "relaxation_energy_eV": 0.52, "mean_phonon_energy_meV": 16, "huang_rhys_factor": 33.2, "classical_barrier_to_nonradiative_capture_eV": 0.24, "emission_peak_if_radiative_eV": 0.71, "emission_width_at_300_K_eV": 0.39}}, "ground_state": {"method": "r²SCAN+rVV10", "program": "our DFT code", "energy_above_hull_meV_per_atom": 7, "magnetic_order": "none"}, "notes_on_the_results": {"notes": ["Aligned by the mean electrostatic potential, HSE06's valence-band top lies 0.23 eV below r²SCAN+rVV10's, and its conduction-band bottom 0.21 eV above r²SCAN+rVV10's, whose gap is 1.02 eV with the supercell's settings. These values leave out spin–orbit coupling, which narrows the ground state's gap by 0.19 eV. Unless it is said below, a deep level stays put while those edges move, so its depth changes by that edge's shift.", "The level (0/−2) takes more than one electron at once, but there the charge −1 lies 0.02 eV higher, so near that a negative U isn't shown.", "At a charge of +2, it has 2 Se at 2.62 to 2.75 Å and 2 Te at 2.73 Å, where Cd had 2 Se at 2.65 Å and 2 Te at 2.81 Å. At a charge of +1, with one unpaired electron and 70% of the atoms' spin on two Se, it has 2 Te at 2.69 Å and 2 Se at 2.71 to 3.15 Å, where Cd had 2 Se at 2.65 Å and 2 Te at 2.81 Å, and lies 0.5 Å off the site. At a charge of 0, it has 2 Te at 2.68 to 2.73 Å and 1 Se at 2.68 Å, where Cd had 2 Se at 2.65 Å and 2 Te at 2.81 Å (of which 1 Se is now 3.51 Å away), and lies 1.0 Å off the site. At a charge of −2, it has 1 Se at 2.51 Å, 2 Cd at 2.65 to 2.82 Å and 1 Te at 3.09 Å, where Cd had 2 Se at 2.65 Å and 2 Te at 2.81 Å (of which 1 Te is now 3.73 Å away and 1 Se is now 3.90 Å away), and lies 1.9 Å off the site, and one Se atom has moved 1.4 Å away from the defect's site.", "These energies put the crystal 7 meV per atom above its competing phases of other formulas, which is within the functional's error, so it is taken as level with them, which narrows the chemical potentials' range or fixes them.", "At a charge of +1 the defect can capture an electron from the conduction-band bottom, which frees 1.23 eV. The atoms then move, by 5.6 amu^½ Å in mass-weighted distance, and give 0.52 eV to phonons, so the emission peaks at 0.71 eV. Of that relaxation, 0.08 eV is the correction for the cell's size, mostly for the ions' polarisation beyond it. The motion and its forces are only those within the cell. By the forces that set off that motion, the phonons' mean energy is 16 meV, and so the Huang–Rhys factor is 33. That makes the band 0.21 eV wide at half its height in the cold, and 0.39 eV at 300 K. The two states' parabolas cross 0.24 eV up, which is the classical barrier to capture without light. Any error in HSE06's gap passes into these energies. Stiff modes rule the phonons' mean energy, so the Huang–Rhys factor is a lower bound. In our tests in GaN, this method's emission peaks were 0.15 to 0.9 eV too low.", "That near the valence-band top, and at so high a charge, (+2/+1) may not lie in the gap at all, given the error of the correction for the cell's size. That near the conduction-band bottom, and at so high a charge, (0/−2) may not lie in the gap at all, given the error of the correction for the cell's size.", "The level (+2/+1) lies inside r²SCAN's own valence band, and would leave the gap if it moved with that edge to HSE06's. The level (0/−2) lies inside r²SCAN's own conduction band, and would leave the gap if it moved with that edge to HSE06's. The charge +1 is stable by only 0.09 eV, which is within this method's error, so it may not be stable at all. Places off the site weren't searched at a charge of +4, and so small an ion may lie lower at one. Only the nearest neighbours are listed, so longer bonds may be left out."]}, "run_times": {"this_property": ["Our DFT code, r²SCAN single point, 2 runs (8 atoms): 8 s (36 k-points) and 12 s (147 k-points) on 4 vCPUs (AMD EPYC).", "Our DFT code, r²SCAN single point with band energies, 3 runs (8 atoms): from 8 s (75 k-points, bands at 4 k-points) to 13 s (36 k-points, bands at 39 k-points) on 4 vCPUs (AMD EPYC), summing to 30 s.", "Our DFT code, HSE06 single point (8 atoms, 75 k-points): 37 s on 16 vCPUs (AMD EPYC).", "Our DFT code, r²SCAN DFPT Γ-point phonons, permittivity and Born charges with their ground state (8 atoms, 5×5×5 k-mesh, 7×7×7 k-mesh for the density and further k-points of its own for the field's response): 2.1 min on 16 vCPUs (AMD EPYC).", "pydefect, finite-size charge corrections, 28 runs: 2 to 3 s each on 4 vCPUs, summing to 57 s.", "Its runs, timed or not, include those on the perfect crystal, and any on an element, but not those behind its hull of competing phases."]}}